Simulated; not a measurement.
{"material": "amorphous Ti₀.₈Nb₀.₂O₂.₁ on GaN", "family": "amorphous insulators on GaN and silicon carbide", "design": {"channel": "GaN", "host": "Ti", "guest": "Nb", "share": 0.2, "nitrogen": 0}, "what": "one periodic stack of amorphous Ti₀.₈Nb₀.₂O₂.₁ and GaN(0001), with two interfaces", "formula": "Ga120Nb6Ti24H18N120O72", "method": "Quenched from the melt with the learned potential PET-MAD, and partly relaxed in r²SCAN with the channel's inner planes held. The barriers use this stack's line-up, HSE06 edges for the channel, and dielectric-dependent PBE0 edges for the vibrating glass. The channel is two mirrored halves, whose backs are capped with hydrogen and face each other across a gap.", "check_against_measurements": {"summary": "Barriers for holes were compared with 18 photoemission values from three groups, mostly of simple oxides on GaN. A change of insulator within one group's values was 0.63 eV off, against 1.03 eV for predicting no change, but among the metal oxides alone it was hardly better than predicting no change. Barriers for electrons failed the same check (1.6 eV off, no better than no change), and oxynitrides, the interface's own dipole and the other properties are unchecked.", "properties": {"barrier for holes": {"bar": "missed, with an error in a change of 0.63 eV, where 0.5 was allowed and predicting no change gives 1.03", "least_change_taken_as_resolved": "0.65 eV"}}, "failed": {"barrier for electrons": "an error in a change of 1.63 eV, against a bar of 0.50 and 1.60 for predicting no change"}}, "known_limit": "Against 12 measured cases on GaN and SiC, ten of this method's conduction edges were within about 0.8 eV, as often high as low. MgO's was about 3 eV too low, and that of an oxide of Al and Ti 1.5 eV too high. So a change in the barrier for electrons between insulators was no better than predicting none.", "caveats": ["By our own rule, a cell is partly crystallised if its cations' strongest Bragg peak is over half a perfect crystal's. Glassy ones have 0.15 to 0.4 of it, and some lie between.", "The hybrid's gaps of these glasses can miss those of real films by about 2 eV either way. Silica's is 9.9 eV against a measured 8.9 (Afanas'ev and Stesmans, 2000), and MgO's barriers on GaN are 2.3 eV for holes and 0.1 for electrons, against a measured 1.2 and 2.8 (Supardan and colleagues, 2019)."], "against_photoemission": "This very pair wasn't compared. In the check's TiO₂ on GaN, the insulator's conduction edge over the channel's valence edge is 0.53 eV above one group's measured value, and the barrier for holes is 0.34 eV above one group's measured value. This design may miss by another amount.", "quench_ps": 13.8, "partly_crystallised": false, "strongest_bragg_peak_of_the_cations": 0.351, "barriers_ev": {"electrons": 0.626, "holes": 0.893}, "r2scan_gap_at_one_k_point_ev": 2.415, "largest_force_left_ev_angstrom": 0.107, "structure_from_learned_potential": {"lattice_angstrom": [[9.567, 5.524, 0.0], [-9.567, 5.524, 0.0], [0.0, 0.0, 44.086]], "sites_fractional": [["Ga", 0.0, 0.508, 0.6385], ["Ga", 0.1627, 0.8373, 0.6358], ["Ga", 0.9968, 0.002, 0.6342], ["Ga", 0.1636, 0.3367, 0.6353], ["Ga", 0.3373, 0.6727, 0.6392], ["Ga", 0.3259, 0.1697, 0.6365], ["Ga", 0.4999, 0.5006, 0.6374], ["Ga", 0.665, 0.8359, 0.6353], ["Ga", 0.488, 0.0016, 0.6358], ["Ga", 0.6599, 0.3298, 0.6368], ["Ga", 0.831, 0.6672, 0.6368], ["Ga", 0.832, 0.1696, 0.6343], ["N", 0.1701, 0.6716, 0.6233], ["N", 0.3249, 0.0038, 0.6206], ["N", 0.1614, 0.1693, 0.6208], ["N", 0.3345, 0.5054, 0.6232], ["N", 0.4987, 0.8386, 0.6225], ["N", 0.4949, 0.3323, 0.622], ["N", 0.6651, 0.6674, 0.622], ["N", 0.83, 0.0019, 0.6207], ["N", 0.6615, 0.1642, 0.6216], ["N", 0.8288, 0.499, 0.6233], ["N", 0.9952, 0.8329, 0.621], ["N", 0.9985, 0.3418, 0.6221], ["Ga", 0.1677, 0.6672, 0.5784], ["Ga", 0.3321, 0.0006, 0.577], ["Ga", 0.1665, 0.167, 0.577], ["Ga", 0.3343, 0.5015, 0.5783], ["Ga", 0.4995, 0.8339, 0.5779], ["Ga", 0.4992, 0.333, 0.5778], ["Ga", 0.6666, 0.6663, 0.5777], ["Ga", 0.8327, 1.0, 0.5769], ["Ga", 0.6657, 0.1661, 0.5775], ["Ga", 0.8329, 0.4997, 0.5783], ["Ga", 0.9994, 0.8329, 0.5772], ["Ga", 0.0002, 0.3352, 0.5777], ["N", 0.0, 0.5, 0.563], ["N", 0.1667, 0.8333, 0.563], ["N", 0.0, 0.0, 0.563], ["N", 0.1667, 0.3333, 0.563], ["N", 0.3333, 0.6667, 0.563], ["N", 0.3333, 0.1667, 0.563], ["N", 0.5, 0.5, 0.563], ["N", 0.6667, 0.8333, 0.563], ["N", 0.5, 0.0, 0.563], ["N", 0.6667, 0.3333, 0.563], ["N", 0.8333, 0.6667, 0.563], ["N", 0.8333, 0.1667, 0.563], ["Ga", 0.0, 0.5, 0.5186], ["Ga", 0.1667, 0.8333, 0.5186], ["Ga", 0.0, 0.0, 0.5186], ["Ga", 0.1667, 0.3333, 0.5186], ["Ga", 0.3333, 0.6667, 0.5186], ["Ga", 0.3333, 0.1667, 0.5186], ["Ga", 0.5, 0.5, 0.5186], ["Ga", 0.6667, 0.8333, 0.5186], ["Ga", 0.5, 0.0, 0.5186], ["Ga", 0.6667, 0.3333, 0.5186], ["Ga", 0.8333, 0.6667, 0.5186], ["Ga", 0.8333, 0.1667, 0.5186], ["N", 0.1667, 0.6667, 0.5041], ["N", 0.3333, 1.0, 0.5041], ["N", 0.1667, 0.1667, 0.5041], ["N", 0.3333, 0.5, 0.5041], ["N", 0.5, 0.8333, 0.5041], ["N", 0.5, 0.3333, 0.5041], ["N", 0.6667, 0.6667, 0.5041], ["N", 0.8333, 1.0, 0.5041], ["N", 0.6667, 0.1667, 0.5041], ["N", 0.8333, 0.5, 0.5041], ["N", 0.0, 0.8333, 0.5041], ["N", 1.0, 0.3333, 0.5041], ["Ga", 0.1667, 0.6667, 0.4597], ["Ga", 0.3333, 1.0, 0.4597], ["Ga", 0.1667, 0.1667, 0.4597], ["Ga", 0.3333, 0.5, 0.4597], ["Ga", 0.5, 0.8333, 0.4597], ["Ga", 0.5, 0.3333, 0.4597], ["Ga", 0.6667, 0.6667, 0.4597], ["Ga", 0.8333, 1.0, 0.4597], ["Ga", 0.6667, 0.1667, 0.4597], ["Ga", 0.8333, 0.5, 0.4597], ["Ga", 0.0, 0.8333, 0.4597], ["Ga", 1.0, 0.3333, 0.4597], ["N", 0.0, 0.5, 0.4452], ["N", 0.1667, 0.8333, 0.4452], ["N", 0.0, 0.0, 0.4452], ["N", 0.1667, 0.3333, 0.4452], ["N", 0.3333, 0.6667, 0.4452], ["N", 0.3333, 0.1667, 0.4452], ["N", 0.5, 0.5, 0.4452], ["N", 0.6667, 0.8333, 0.4452], ["N", 0.5, 0.0, 0.4452], ["N", 0.6667, 0.3333, 0.4452], ["N", 0.8333, 0.6667, 0.4452], ["N", 0.8333, 0.1667, 0.4452], ["Ga", 0.0, 0.5, 0.4008], ["Ga", 0.1667, 0.8333, 0.4008], ["Ga", 0.0, 0.0, 0.4008], ["Ga", 0.1667, 0.3333, 0.4008], ["Ga", 0.3333, 0.6667, 0.4008], ["Ga", 0.3333, 0.1667, 0.4008], ["Ga", 0.5, 0.5, 0.4008], ["Ga", 0.6667, 0.8333, 0.4008], ["Ga", 0.5, 0.0, 0.4008], ["Ga", 0.6667, 0.3333, 0.4008], ["Ga", 0.8333, 0.6667, 0.4008], ["Ga", 0.8333, 0.1667, 0.4008], ["N", 0.1667, 0.6667, 0.3863], ["N", 0.3333, 1.0, 0.3863], ["N", 0.1667, 0.1667, 0.3863], ["N", 0.3333, 0.5, 0.3863], ["N", 0.5, 0.8333, 0.3863], ["N", 0.5, 0.3333, 0.3863], ["N", 0.6667, 0.6667, 0.3863], ["N", 0.8333, 1.0, 0.3863], ["N", 0.6667, 0.1667, 0.3863], ["N", 0.8333, 0.5, 0.3863], ["N", 0.0, 0.8333, 0.3863], ["N", 1.0, 0.3333, 0.3863], ["H", 0.3333, 1.0, 0.3631], ["H", 0.1667, 0.1667, 0.3631], ["H", 0.3333, 0.5, 0.3631], ["H", 0.5, 0.8333, 0.3631], ["H", 0.6667, 0.6667, 0.3631], ["H", 0.6667, 0.1667, 0.3631], ["H", 0.8333, 0.5, 0.3631], ["H", 0.0, 0.8333, 0.3631], ["H", 1.0, 0.3333, 0.3631], ["Ga", 0.0, 0.5005, 0.998], ["Ga", 0.1659, 0.8329, 0.0006], ["Ga", 0.0003, 0.0019, 0.0009], ["Ga", 0.17, 0.3334, 0.9986], ["Ga", 0.3397, 0.6665, 0.9943], ["Ga", 0.3311, 0.1665, 0.0018], ["Ga", 0.5024, 0.4975, 0.0017], ["Ga", 0.6713, 0.8335, 0.0014], ["Ga", 0.4999, 0.0058, 0.0007], ["Ga", 0.6689, 0.3323, 0.0026], ["Ga", 0.8318, 0.6633, 0.0008], ["Ga", 0.8348, 0.165, 0.0012], ["N", 0.1724, 0.6659, 0.0118], ["N", 0.3323, 0.9994, 0.0157], ["N", 0.166, 0.1685, 0.0157], ["N", 0.3349, 0.5029, 0.0134], ["N", 0.5002, 0.8345, 0.0118], ["N", 0.5006, 0.3304, 0.0154], ["N", 0.6663, 0.665, 0.0154], ["N", 0.8345, 0.0006, 0.0162], ["N", 0.6687, 0.165, 0.0159], ["N", 0.8363, 0.4994, 0.0161], ["N", 0.9983, 0.8327, 0.0142], ["N", 0.0028, 0.3344, 0.0129], ["Ga", 0.168, 0.666, 0.0574], ["Ga", 0.3332, 1.0, 0.0593], ["Ga", 0.1664, 0.1673, 0.0592], ["Ga", 0.333, 0.5009, 0.058], ["Ga", 0.499, 0.8327, 0.0577], ["Ga", 0.5, 0.3328, 0.0594], ["Ga", 0.6669, 0.6663, 0.0593], ["Ga", 0.8338, 0.0003, 0.0596], ["Ga", 0.667, 0.1662, 0.0595], ["Ga", 0.8345, 0.5002, 0.0593], ["Ga", 0.9997, 0.8333, 0.0587], ["Ga", 0.0008, 0.334, 0.058], ["N", 0.0, 0.5, 0.0734], ["N", 0.1667, 0.8333, 0.0734], ["N", 0.0, 0.0, 0.0734], ["N", 0.1667, 0.3333, 0.0734], ["N", 0.3333, 0.6667, 0.0734], ["N", 0.3333, 0.1667, 0.0734], ["N", 0.5, 0.5, 0.0734], ["N", 0.6667, 0.8333, 0.0734], ["N", 0.5, 0.0, 0.0734], ["N", 0.6667, 0.3333, 0.0734], ["N", 0.8333, 0.6667, 0.0734], ["N", 0.8333, 0.1667, 0.0734], ["Ga", 0.0, 0.5, 0.1178], ["Ga", 0.1667, 0.8333, 0.1178], ["Ga", 0.0, 0.0, 0.1178], ["Ga", 0.1667, 0.3333, 0.1178], ["Ga", 0.3333, 0.6667, 0.1178], ["Ga", 0.3333, 0.1667, 0.1178], ["Ga", 0.5, 0.5, 0.1178], ["Ga", 0.6667, 0.8333, 0.1178], ["Ga", 0.5, 0.0, 0.1178], ["Ga", 0.6667, 0.3333, 0.1178], ["Ga", 0.8333, 0.6667, 0.1178], ["Ga", 0.8333, 0.1667, 0.1178], ["N", 0.1667, 0.6667, 0.1323], ["N", 0.3333, 1.0, 0.1323], ["N", 0.1667, 0.1667, 0.1323], ["N", 0.3333, 0.5, 0.1323], ["N", 0.5, 0.8333, 0.1323], ["N", 0.5, 0.3333, 0.1323], ["N", 0.6667, 0.6667, 0.1323], ["N", 0.8333, 1.0, 0.1323], ["N", 0.6667, 0.1667, 0.1323], ["N", 0.8333, 0.5, 0.1323], ["N", 0.0, 0.8333, 0.1323], ["N", 1.0, 0.3333, 0.1323], ["Ga", 0.1667, 0.6667, 0.1767], ["Ga", 0.3333, 1.0, 0.1767], ["Ga", 0.1667, 0.1667, 0.1767], ["Ga", 0.3333, 0.5, 0.1767], ["Ga", 0.5, 0.8333, 0.1767], ["Ga", 0.5, 0.3333, 0.1767], ["Ga", 0.6667, 0.6667, 0.1767], ["Ga", 0.8333, 1.0, 0.1767], ["Ga", 0.6667, 0.1667, 0.1767], ["Ga", 0.8333, 0.5, 0.1767], ["Ga", 0.0, 0.8333, 0.1767], ["Ga", 1.0, 0.3333, 0.1767], ["N", 0.0, 0.5, 0.1913], ["N", 0.1667, 0.8333, 0.1913], ["N", 0.0, 0.0, 0.1913], ["N", 0.1667, 0.3333, 0.1913], ["N", 0.3333, 0.6667, 0.1913], ["N", 0.3333, 0.1667, 0.1913], ["N", 0.5, 0.5, 0.1913], ["N", 0.6667, 0.8333, 0.1913], ["N", 0.5, 0.0, 0.1913], ["N", 0.6667, 0.3333, 0.1913], ["N", 0.8333, 0.6667, 0.1913], ["N", 0.8333, 0.1667, 0.1913], ["Ga", 0.0, 0.5, 0.2356], ["Ga", 0.1667, 0.8333, 0.2356], ["Ga", 0.0, 0.0, 0.2356], ["Ga", 0.1667, 0.3333, 0.2356], ["Ga", 0.3333, 0.6667, 0.2356], ["Ga", 0.3333, 0.1667, 0.2356], ["Ga", 0.5, 0.5, 0.2356], ["Ga", 0.6667, 0.8333, 0.2356], ["Ga", 0.5, 0.0, 0.2356], ["Ga", 0.6667, 0.3333, 0.2356], ["Ga", 0.8333, 0.6667, 0.2356], ["Ga", 0.8333, 0.1667, 0.2356], ["N", 0.1667, 0.6667, 0.2502], ["N", 0.3333, 1.0, 0.2502], ["N", 0.1667, 0.1667, 0.2502], ["N", 0.3333, 0.5, 0.2502], ["N", 0.5, 0.8333, 0.2502], ["N", 0.5, 0.3333, 0.2502], ["N", 0.6667, 0.6667, 0.2502], ["N", 0.8333, 1.0, 0.2502], ["N", 0.6667, 0.1667, 0.2502], ["N", 0.8333, 0.5, 0.2502], ["N", 0.0, 0.8333, 0.2502], ["N", 1.0, 0.3333, 0.2502], ["H", 0.3333, 1.0, 0.2733], ["H", 0.1667, 0.1667, 0.2733], ["H", 0.3333, 0.5, 0.2733], ["H", 0.5, 0.8333, 0.2733], ["H", 0.6667, 0.6667, 0.2733], ["H", 0.6667, 0.1667, 0.2733], ["H", 0.8333, 0.5, 0.2733], ["H", 0.0, 0.8333, 0.2733], ["H", 1.0, 0.3333, 0.2733], ["O", 0.3323, 0.3624, 0.7265], ["Ti", 0.8406, 0.6883, 0.8167], ["Ti", 0.0185, 0.2749, 0.7721], ["O", 0.4983, 0.0558, 0.9594], ["O", 0.6427, 0.9721, 0.919], ["O", 0.9726, 0.9913, 0.6759], ["Ti", 0.8797, 0.3853, 0.8146], ["O", 0.7725, 0.5355, 0.9015], ["O", 0.8735, 0.1944, 0.8055], ["Ti", 0.6745, 0.1526, 0.9382], ["O", 0.2999, 0.3152, 0.9086], ["O", 0.8539, 0.1789, 0.6757], ["O", 0.5252, 0.4869, 0.678], ["O", 0.0144, 0.2388, 0.7299], ["Ti", 0.3068, 0.9954, 0.9384], ["O", 0.9802, 0.5032, 0.9566], ["O", 0.8528, 0.691, 0.6794], ["O", 0.44, 0.3396, 0.7961], ["Ti", 0.8237, 0.1285, 0.713], ["O", 0.8309, 0.9672, 0.7284], ["Ti", 0.1793, 0.2396, 0.7075], ["O", 0.7801, 0.9008, 0.7878], ["Ti", 0.3856, 0.4844, 0.9337], ["O", 0.3579, 0.0114, 0.7839], ["O", 0.7167, 0.843, 0.9612], ["O", 0.1408, 0.067, 0.8567], ["O", 0.6739, 0.8189, 0.6775], ["O", 0.8783, 0.7712, 0.8553], ["Nb", 0.9376, 0.9349, 0.7639], ["Ti", 0.5199, 0.7904, 0.7077], ["O", 0.5594, 0.665, 0.7263], ["O", 0.7434, 0.235, 0.7286], ["O", 0.187, 0.4071, 0.7806], ["O", 0.4304, 0.1651, 0.8395], ["O", 0.8073, 0.8389, 0.9039], ["O", 0.3763, 0.6568, 0.9504], ["O", 0.9041, 0.5527, 0.736], ["O", 0.4991, 0.24, 0.8943], ["O", 0.3939, 0.5813, 0.8179], ["O", 0.9239, 0.8042, 0.7293], ["Ti", 0.4698, 0.192, 0.7996], ["Ti", 0.4982, 0.4888, 0.8216], ["O", 0.996, 0.0347, 0.9599], ["Ti", 0.7758, 0.0148, 0.8176], ["O", 0.183, 0.8247, 0.7318], ["Ti", 0.4625, 0.8026, 0.9159], ["Ti", 0.8408, 0.8512, 0.6965], ["O", 0.8098, 0.1398, 0.9588], ["O", 0.8104, 0.6182, 0.9607], ["O", 0.6902, 0.322, 0.9613], ["Ti", 0.4754, 0.765, 0.8389], ["O", 0.757, 0.2936, 0.9101], ["Ti", 0.57, 0.1384, 0.7013], ["Nb", 0.9994, 0.6831, 0.7075], ["O", 0.1454, 0.0585, 0.7279], ["Ti", 0.1624, 0.1676, 0.934], ["O", 0.3848, 0.7078, 0.6806], ["Ti", 0.7561, 0.3788, 0.7521], ["Nb", 0.3217, 0.2003, 0.8705], ["O", 0.529, 0.6112, 0.9073], ["Ti", 0.5188, 0.4849, 0.7178], ["O", 0.2798, 0.1577, 0.6785], ["Nb", 0.3043, 0.828, 0.7686], ["O", 0.665, 0.6082, 0.8018], ["O", 0.1782, 0.8572, 0.9595], ["O", 0.8679, 0.018, 0.8514], ["O", 0.4299, 0.1124, 0.7274], ["O", 0.0628, 0.4698, 0.8277], ["O", 0.1434, 0.8561, 0.6774], ["O", 0.626, 0.9969, 0.7063], ["Ti", 0.6842, 0.665, 0.8822], ["O", 0.3645, 0.884, 0.9167], ["O", 0.9714, 0.8223, 0.7906], ["O", 0.1976, 0.3352, 0.9567], ["O", 0.3381, 0.767, 0.8102], ["O", 0.5976, 0.9479, 0.8285], ["O", 0.4301, 0.0084, 0.6759], ["O", 0.9227, 0.3833, 0.7725], ["O", 0.4356, 0.823, 0.745], ["Ti", 0.8235, 0.4868, 0.9407], ["O", 0.6592, 0.2846, 0.7883], ["O", 0.2953, 0.1442, 0.9608], ["O", 0.4104, 0.7466, 0.8766], ["O", 0.3559, 0.3582, 0.8513], ["O", 0.4908, 0.4704, 0.9604], ["O", 0.2239, 0.0521, 0.9095], ["O", 0.6132, 0.7203, 0.852], ["O", 0.0009, 0.0917, 0.907], ["O", 0.8769, 0.5488, 0.8141], ["Nb", 0.2582, 0.0084, 0.706], ["O", 0.166, 0.3303, 0.6764], ["O", 0.6291, 0.4219, 0.7366], ["Ti", 0.9629, 0.9634, 0.8735], ["Ti", 0.213, 0.5611, 0.8031], ["O", 0.6353, 0.2856, 0.6771], ["O", 0.6277, 0.4908, 0.8555], ["O", 0.0138, 0.5663, 0.679], ["Nb", 0.6741, 0.3626, 0.8781], ["Ti", 0.8224, 0.9681, 0.9343], ["O", 0.7545, 0.3084, 0.8479], ["O", 0.0413, 0.1138, 0.7785], ["O", 0.1607, 0.6385, 0.7724]]}, "structure_after_r2scan": {"lattice_angstrom": [[9.567, 5.524, 0.0], [-9.567, 5.524, 0.0], [0.0, 0.0, 44.086]], "sites_fractional": [["Ga", 0.003, 0.5088, 0.6386], ["Ga", 0.1656, 0.8377, 0.6359], ["Ga", 0.9995, 0.0021, 0.634], ["Ga", 0.1665, 0.337, 0.6356], ["Ga", 0.3409, 0.6734, 0.6394], ["Ga", 0.328, 0.1695, 0.6368], ["Ga", 0.5031, 0.5007, 0.6375], ["Ga", 0.668, 0.8363, 0.6353], ["Ga", 0.4914, 0.0024, 0.6362], ["Ga", 0.6631, 0.3304, 0.6371], ["Ga", 0.834, 0.6677, 0.637], ["Ga", 0.8353, 0.1702, 0.6345], ["N", 0.1733, 0.6723, 0.6234], ["N", 0.3281, 0.0044, 0.6209], ["N", 0.1643, 0.1698, 0.6209], ["N", 0.3376, 0.5059, 0.6233], ["N", 0.5017, 0.8394, 0.6226], ["N", 0.4975, 0.3321, 0.6222], ["N", 0.668, 0.6679, 0.6221], ["N", 0.8328, 0.0026, 0.6207], ["N", 0.6645, 0.1646, 0.6218], ["N", 0.8318, 0.4996, 0.6234], ["N", 0.9981, 0.8331, 0.621], ["N", 0.0017, 0.3425, 0.6223], ["Ga", 0.1682, 0.6673, 0.5785], ["Ga", 0.3325, 0.0008, 0.5772], ["Ga", 0.1669, 0.1671, 0.5771], ["Ga", 0.3347, 0.5016, 0.5784], ["Ga", 0.4999, 0.8341, 0.578], ["Ga", 0.4995, 0.3329, 0.578], ["Ga", 0.667, 0.6664, 0.5778], ["Ga", 0.833, 0.0001, 0.5769], ["Ga", 0.666, 0.1661, 0.5777], ["Ga", 0.8332, 0.4998, 0.5784], ["Ga", 0.9997, 0.8329, 0.5772], ["Ga", 0.0007, 0.3354, 0.5778], ["N", 0.0, 0.5, 0.563], ["N", 0.1667, 0.8333, 0.563], ["N", 0.0, 0.0, 0.563], ["N", 0.1667, 0.3333, 0.563], ["N", 0.3333, 0.6667, 0.563], ["N", 0.3333, 0.1667, 0.563], ["N", 0.5, 0.5, 0.563], ["N", 0.6667, 0.8333, 0.563], ["N", 0.5, 0.0, 0.563], ["N", 0.6667, 0.3333, 0.563], ["N", 0.8333, 0.6667, 0.563], ["N", 0.8333, 0.1667, 0.563], ["Ga", 0.0, 0.5, 0.5186], ["Ga", 0.1667, 0.8333, 0.5186], ["Ga", 0.0, 0.0, 0.5186], ["Ga", 0.1667, 0.3333, 0.5186], ["Ga", 0.3333, 0.6667, 0.5186], ["Ga", 0.3333, 0.1667, 0.5186], ["Ga", 0.5, 0.5, 0.5186], ["Ga", 0.6667, 0.8333, 0.5186], ["Ga", 0.5, 0.0, 0.5186], ["Ga", 0.6667, 0.3333, 0.5186], ["Ga", 0.8333, 0.6667, 0.5186], ["Ga", 0.8333, 0.1667, 0.5186], ["N", 0.1667, 0.6667, 0.5041], ["N", 0.3333, 1.0, 0.5041], ["N", 0.1667, 0.1667, 0.5041], ["N", 0.3333, 0.5, 0.5041], ["N", 0.5, 0.8333, 0.5041], ["N", 0.5, 0.3333, 0.5041], ["N", 0.6667, 0.6667, 0.5041], ["N", 0.8333, 1.0, 0.5041], ["N", 0.6667, 0.1667, 0.5041], ["N", 0.8333, 0.5, 0.5041], ["N", 0.0, 0.8333, 0.5041], ["N", 1.0, 0.3333, 0.5041], ["Ga", 0.1667, 0.6667, 0.4597], ["Ga", 0.3333, 1.0, 0.4597], ["Ga", 0.1667, 0.1667, 0.4597], ["Ga", 0.3333, 0.5, 0.4597], ["Ga", 0.5, 0.8333, 0.4597], ["Ga", 0.5, 0.3333, 0.4597], ["Ga", 0.6667, 0.6667, 0.4597], ["Ga", 0.8333, 1.0, 0.4597], ["Ga", 0.6667, 0.1667, 0.4597], ["Ga", 0.8333, 0.5, 0.4597], ["Ga", 0.0, 0.8333, 0.4597], ["Ga", 1.0, 0.3333, 0.4597], ["N", 0.0, 0.5, 0.4452], ["N", 0.1667, 0.8333, 0.4452], ["N", 0.0, 0.0, 0.4452], ["N", 0.1667, 0.3333, 0.4452], ["N", 0.3333, 0.6667, 0.4452], ["N", 0.3333, 0.1667, 0.4452], ["N", 0.5, 0.5, 0.4452], ["N", 0.6667, 0.8333, 0.4452], ["N", 0.5, 0.0, 0.4452], ["N", 0.6667, 0.3333, 0.4452], ["N", 0.8333, 0.6667, 0.4452], ["N", 0.8333, 0.1667, 0.4452], ["Ga", 0.0, 0.5, 0.4008], ["Ga", 0.1667, 0.8333, 0.4008], ["Ga", 0.0, 0.0, 0.4008], ["Ga", 0.1667, 0.3333, 0.4008], ["Ga", 0.3333, 0.6667, 0.4008], ["Ga", 0.3333, 0.1667, 0.4008], ["Ga", 0.5, 0.5, 0.4008], ["Ga", 0.6667, 0.8333, 0.4008], ["Ga", 0.5, 0.0, 0.4008], ["Ga", 0.6667, 0.3333, 0.4008], ["Ga", 0.8333, 0.6667, 0.4008], ["Ga", 0.8333, 0.1667, 0.4008], ["N", 0.1667, 0.6667, 0.3863], ["N", 0.3333, 1.0, 0.3863], ["N", 0.1667, 0.1667, 0.3863], ["N", 0.3333, 0.5, 0.3863], ["N", 0.5, 0.8333, 0.3863], ["N", 0.5, 0.3333, 0.3863], ["N", 0.6667, 0.6667, 0.3863], ["N", 0.8333, 1.0, 0.3863], ["N", 0.6667, 0.1667, 0.3863], ["N", 0.8333, 0.5, 0.3863], ["N", 0.0, 0.8333, 0.3863], ["N", 1.0, 0.3333, 0.3863], ["H", 0.3333, 1.0, 0.3631], ["H", 0.1667, 0.1667, 0.3631], ["H", 0.3333, 0.5, 0.3631], ["H", 0.5, 0.8333, 0.3631], ["H", 0.6667, 0.6667, 0.3631], ["H", 0.6667, 0.1667, 0.3631], ["H", 0.8333, 0.5, 0.3631], ["H", 0.0, 0.8333, 0.3631], ["H", 1.0, 0.3333, 0.3631], ["Ga", 0.9989, 0.498, 0.9973], ["Ga", 0.1658, 0.8306, 0.0005], ["Ga", 0.9991, 0.9996, 0.001], ["Ga", 0.169, 0.3312, 0.9982], ["Ga", 0.3393, 0.6641, 0.9943], ["Ga", 0.3302, 0.164, 0.0014], ["Ga", 0.5013, 0.4952, 0.0017], ["Ga", 0.6712, 0.8314, 0.001], ["Ga", 0.4985, 0.0028, 0.0007], ["Ga", 0.6681, 0.3294, 0.002], ["Ga", 0.8303, 0.6604, 1.0], ["Ga", 0.8335, 0.1624, 0.0006], ["N", 0.1713, 0.663, 0.0117], ["N", 0.3316, 0.9975, 0.0157], ["N", 0.1655, 0.1666, 0.0155], ["N", 0.3341, 0.5006, 0.0133], ["N", 0.5, 0.8321, 0.0117], ["N", 0.5001, 0.328, 0.0152], ["N", 0.6658, 0.6628, 0.0152], ["N", 0.8337, 0.9988, 0.016], ["N", 0.668, 0.1627, 0.0156], ["N", 0.8354, 0.4971, 0.0155], ["N", 0.9975, 0.83, 0.0138], ["N", 0.0017, 0.3321, 0.0126], ["Ga", 0.1677, 0.6654, 0.0573], ["Ga", 0.3331, 0.9999, 0.0593], ["Ga", 0.1664, 0.1672, 0.0591], ["Ga", 0.3327, 0.5006, 0.058], ["Ga", 0.4991, 0.8324, 0.0577], ["Ga", 0.5001, 0.3324, 0.0593], ["Ga", 0.667, 0.6662, 0.0591], ["Ga", 0.8336, 0.0003, 0.0595], ["Ga", 0.667, 0.1661, 0.0594], ["Ga", 0.8343, 0.4999, 0.059], ["Ga", 0.9994, 0.8328, 0.0585], ["Ga", 0.0005, 0.3336, 0.0578], ["N", 0.0, 0.5, 0.0734], ["N", 0.1667, 0.8333, 0.0734], ["N", 0.0, 0.0, 0.0734], ["N", 0.1667, 0.3333, 0.0734], ["N", 0.3333, 0.6667, 0.0734], ["N", 0.3333, 0.1667, 0.0734], ["N", 0.5, 0.5, 0.0734], ["N", 0.6667, 0.8333, 0.0734], ["N", 0.5, 0.0, 0.0734], ["N", 0.6667, 0.3333, 0.0734], ["N", 0.8333, 0.6667, 0.0734], ["N", 0.8333, 0.1667, 0.0734], ["Ga", 0.0, 0.5, 0.1178], ["Ga", 0.1667, 0.8333, 0.1178], ["Ga", 0.0, 0.0, 0.1178], ["Ga", 0.1667, 0.3333, 0.1178], ["Ga", 0.3333, 0.6667, 0.1178], ["Ga", 0.3333, 0.1667, 0.1178], ["Ga", 0.5, 0.5, 0.1178], ["Ga", 0.6667, 0.8333, 0.1178], ["Ga", 0.5, 0.0, 0.1178], ["Ga", 0.6667, 0.3333, 0.1178], ["Ga", 0.8333, 0.6667, 0.1178], ["Ga", 0.8333, 0.1667, 0.1178], ["N", 0.1667, 0.6667, 0.1323], ["N", 0.3333, 1.0, 0.1323], ["N", 0.1667, 0.1667, 0.1323], ["N", 0.3333, 0.5, 0.1323], ["N", 0.5, 0.8333, 0.1323], ["N", 0.5, 0.3333, 0.1323], ["N", 0.6667, 0.6667, 0.1323], ["N", 0.8333, 1.0, 0.1323], ["N", 0.6667, 0.1667, 0.1323], ["N", 0.8333, 0.5, 0.1323], ["N", 0.0, 0.8333, 0.1323], ["N", 1.0, 0.3333, 0.1323], ["Ga", 0.1667, 0.6667, 0.1767], ["Ga", 0.3333, 1.0, 0.1767], ["Ga", 0.1667, 0.1667, 0.1767], ["Ga", 0.3333, 0.5, 0.1767], ["Ga", 0.5, 0.8333, 0.1767], ["Ga", 0.5, 0.3333, 0.1767], ["Ga", 0.6667, 0.6667, 0.1767], ["Ga", 0.8333, 1.0, 0.1767], ["Ga", 0.6667, 0.1667, 0.1767], ["Ga", 0.8333, 0.5, 0.1767], ["Ga", 0.0, 0.8333, 0.1767], ["Ga", 1.0, 0.3333, 0.1767], ["N", 0.0, 0.5, 0.1913], ["N", 0.1667, 0.8333, 0.1913], ["N", 0.0, 0.0, 0.1913], ["N", 0.1667, 0.3333, 0.1913], ["N", 0.3333, 0.6667, 0.1913], ["N", 0.3333, 0.1667, 0.1913], ["N", 0.5, 0.5, 0.1913], ["N", 0.6667, 0.8333, 0.1913], ["N", 0.5, 0.0, 0.1913], ["N", 0.6667, 0.3333, 0.1913], ["N", 0.8333, 0.6667, 0.1913], ["N", 0.8333, 0.1667, 0.1913], ["Ga", 0.0, 0.5, 0.2356], ["Ga", 0.1667, 0.8333, 0.2356], ["Ga", 0.0, 0.0, 0.2356], ["Ga", 0.1667, 0.3333, 0.2356], ["Ga", 0.3333, 0.6667, 0.2356], ["Ga", 0.3333, 0.1667, 0.2356], ["Ga", 0.5, 0.5, 0.2356], ["Ga", 0.6667, 0.8333, 0.2356], ["Ga", 0.5, 0.0, 0.2356], ["Ga", 0.6667, 0.3333, 0.2356], ["Ga", 0.8333, 0.6667, 0.2356], ["Ga", 0.8333, 0.1667, 0.2356], ["N", 0.1667, 0.6667, 0.2502], ["N", 0.3333, 1.0, 0.2502], ["N", 0.1667, 0.1667, 0.2502], ["N", 0.3333, 0.5, 0.2502], ["N", 0.5, 0.8333, 0.2502], ["N", 0.5, 0.3333, 0.2502], ["N", 0.6667, 0.6667, 0.2502], ["N", 0.8333, 1.0, 0.2502], ["N", 0.6667, 0.1667, 0.2502], ["N", 0.8333, 0.5, 0.2502], ["N", 0.0, 0.8333, 0.2502], ["N", 1.0, 0.3333, 0.2502], ["H", 0.3333, 1.0, 0.2733], ["H", 0.1667, 0.1667, 0.2733], ["H", 0.3333, 0.5, 0.2733], ["H", 0.5, 0.8333, 0.2733], ["H", 0.6667, 0.6667, 0.2733], ["H", 0.6667, 0.1667, 0.2733], ["H", 0.8333, 0.5, 0.2733], ["H", 0.0, 0.8333, 0.2733], ["H", 1.0, 0.3333, 0.2733], ["O", 0.3447, 0.3653, 0.7266], ["Ti", 0.8503, 0.6855, 0.8173], ["Ti", 0.0351, 0.2796, 0.7726], ["O", 0.4945, 0.0425, 0.9592], ["O", 0.6424, 0.9643, 0.9183], ["O", 0.9802, 0.9906, 0.6757], ["Ti", 0.8998, 0.3892, 0.8157], ["O", 0.7605, 0.5127, 0.9006], ["O", 0.8975, 0.2038, 0.808], ["Ti", 0.6698, 0.1434, 0.9379], ["O", 0.2938, 0.3064, 0.908], ["O", 0.8649, 0.1818, 0.6757], ["O", 0.5339, 0.4881, 0.6779], ["O", 0.0264, 0.2419, 0.7304], ["Ti", 0.3027, 0.9901, 0.938], ["O", 0.9752, 0.4955, 0.9558], ["O", 0.8598, 0.6919, 0.6795], ["O", 0.4521, 0.338, 0.7961], ["Ti", 0.8355, 0.1334, 0.7132], ["O", 0.842, 0.9702, 0.7281], ["Ti", 0.1908, 0.2417, 0.7076], ["O", 0.7889, 0.9104, 0.7862], ["Ti", 0.3844, 0.48, 0.9336], ["O", 0.3756, 0.0166, 0.7867], ["O", 0.7143, 0.8371, 0.9608], ["O", 0.1591, 0.0576, 0.8565], ["O", 0.6824, 0.823, 0.6772], ["O", 0.8946, 0.7613, 0.8568], ["Nb", 0.9487, 0.9388, 0.7635], ["Ti", 0.529, 0.793, 0.7076], ["O", 0.5711, 0.6677, 0.7258], ["O", 0.7552, 0.24, 0.7285], ["O", 0.2038, 0.4147, 0.7809], ["O", 0.4847, 0.2019, 0.8436], ["O", 0.8149, 0.8286, 0.9045], ["O", 0.3777, 0.6551, 0.9494], ["O", 0.9185, 0.5563, 0.7364], ["O", 0.4866, 0.2237, 0.8983], ["O", 0.4086, 0.5829, 0.8191], ["O", 0.9331, 0.8053, 0.7292], ["Ti", 0.4911, 0.199, 0.8017], ["Ti", 0.509, 0.4864, 0.8221], ["O", 0.9932, 0.0275, 0.9598], ["Ti", 0.7959, 0.0198, 0.8181], ["O", 0.1938, 0.8295, 0.7324], ["Ti", 0.4585, 0.8051, 0.9161], ["Ti", 0.8481, 0.8517, 0.6964], ["O", 0.8082, 0.135, 0.9583], ["O", 0.8051, 0.6116, 0.9599], ["O", 0.6863, 0.3141, 0.9606], ["Ti", 0.4978, 0.7642, 0.8404], ["O", 0.7434, 0.272, 0.9077], ["Ti", 0.5798, 0.1405, 0.702], ["Nb", 0.0104, 0.6867, 0.7076], ["O", 0.1529, 0.0607, 0.7279], ["Ti", 0.1529, 0.1574, 0.9347], ["O", 0.3937, 0.7097, 0.6806], ["Ti", 0.7706, 0.3846, 0.7526], ["Nb", 0.3262, 0.2044, 0.8732], ["O", 0.5331, 0.5888, 0.907], ["Ti", 0.5301, 0.4873, 0.7177], ["O", 0.2873, 0.1581, 0.6789], ["Nb", 0.321, 0.8344, 0.77], ["O", 0.6747, 0.6101, 0.8025], ["O", 0.181, 0.8485, 0.9593], ["O", 0.8904, 0.0036, 0.8495], ["O", 0.4381, 0.1114, 0.7281], ["O", 0.0823, 0.4832, 0.8289], ["O", 0.1528, 0.8574, 0.6776], ["O", 0.6373, 0.0008, 0.7064], ["Ti", 0.6926, 0.6502, 0.8842], ["O", 0.3624, 0.8889, 0.9132], ["O", 0.9743, 0.8237, 0.791], ["O", 0.1947, 0.3303, 0.9563], ["O", 0.3648, 0.7731, 0.8093], ["O", 0.6199, 0.9499, 0.831], ["O", 0.4387, 0.0095, 0.6765], ["O", 0.9357, 0.3819, 0.7727], ["O", 0.445, 0.8255, 0.7445], ["Ti", 0.8175, 0.4795, 0.9402], ["O", 0.6718, 0.2838, 0.7881], ["O", 0.2934, 0.1386, 0.9606], ["O", 0.4203, 0.74, 0.8775], ["O", 0.3579, 0.3523, 0.8505], ["O", 0.4862, 0.4643, 0.9606], ["O", 0.2037, 0.0366, 0.9108], ["O", 0.6274, 0.7156, 0.8534], ["O", 0.997, 0.0851, 0.9065], ["O", 0.8839, 0.5458, 0.8111], ["Nb", 0.2673, 0.0086, 0.7066], ["O", 0.1745, 0.331, 0.6766], ["O", 0.6426, 0.4249, 0.7364], ["Ti", 0.9799, 0.952, 0.8742], ["Ti", 0.2306, 0.5682, 0.8036], ["O", 0.6442, 0.2869, 0.6774], ["O", 0.6343, 0.4852, 0.855], ["O", 0.0207, 0.5677, 0.6791], ["Nb", 0.6583, 0.3355, 0.8758], ["Ti", 0.8203, 0.9588, 0.9333], ["O", 0.7726, 0.313, 0.8481], ["O", 0.0546, 0.1158, 0.7789], ["O", 0.1733, 0.6475, 0.7742]]}, "definitions": "The barrier for holes is the channel's valence edge less the insulator's, and that for electrons is the insulator's conduction edge less the channel's. By our own rule, the glass's valence edge passes over one filled level for every 20 anions, which in oxides usually puts it 0.2 to 0.7 eV under the highest, and with nitrogen can put it further. Its conduction edge passes over up to as many empty levels that are spread over fewer than ten atoms.", "run_times": ["r²SCAN and HSE06 on the channel's crystal (4 atoms): 11 s on 16 vCPUs (Intel Xeon).", "melt, quench and vibrations of the glass with PET-MAD, 6 runs (93 atoms): 1,350 to 1,424 s each on 4 vCPUs (AMD EPYC).", "r²SCAN relaxation of the glass in the DFT code, 6 runs (93 atoms): 85 to 488 s each on 16 vCPUs (AMD EPYC, Intel Xeon).", "levels of the glass in the DFT code, once with HSE06 and twice with dielectric-dependent PBE0, 6 runs (93 atoms): 209 to 400 s each on 16 vCPUs (AMD EPYC, Intel Xeon).", "melt and quench of the insulator on the channel with PET-MAD, 10 runs (270 atoms): 705 to 1,493 s each on 16 vCPUs (AMD EPYC, Intel Xeon).", "r²SCAN relaxation of the stack in the DFT code, 10 runs (360 atoms): 375 to 621 s each on 16 vCPUs (AMD EPYC, Intel Xeon)."]}